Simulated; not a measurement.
{"formula": "CdHf(PO4)2", "space_group": "C2/m", "property": "band gap", "method": {"name": "HSE06, without phonons or spin–orbit coupling, but for the values that name the coupling", "program": "dft", "known_error": "In our tests on crystals other than halides to which it gave 4 to 6 eV, HSE06 missed 14 measured band gaps by 0.4 eV on average, nearly always too narrow, and 28 edges of absorption by as much, either way."}, "notes": ["The change that spin–orbit coupling makes to the gap is from HSE06 made self-consistent with it.", "Coordinates of k are in the reciprocal axes of the conventional cell."], "structure": {"cell": {"a": 8.255, "b": 5.374, "c": 7.025, "beta": 93.1}, "sites": [["Cd", "2a", 0, 0, 0], ["Hf", "2c", 0, 0, 0.5], ["P", "4i", 0.3458, 0, 0.2614], ["O", "4i", 0.2343, 0, 0.4292], ["O", "4i", 0.2565, 0, 0.0694], ["O", "8j", 0.044, 0.2648, 0.7162]], "relaxed_in": "r²SCAN", "starting_structure": "a calculated one from the Alexandria database"}, "values": {"band_gap_eV": 5.62, "gap_type": "indirect", "valence_top_at": "zone-boundary point k = (1, 0, 0)", "conduction_bottom_at": "Γ", "least_direct_gap_eV": 5.85, "least_direct_gap_at": "Γ", "band_gap_with_spin_orbit_eV": 5.62, "least_direct_gap_with_spin_orbit_eV": 5.85}, "ground_state": {"method": "r²SCAN", "program": "dft", "energy_above_hull_meV_per_atom": 27, "band_gap_eV": 4.41, "band_gap_with_spin_orbit_eV": 4.41, "magnetic_order": "none"}, "run_times": {"this_property": ["HSE06 single point with band energies, 2 runs (12 atoms): 12 s (36 k-points, bands at 3 k-points) and 29 s (30 k-points, bands at 1 k-point) on 16 vCPUs (Intel Xeon).", "HSE06+SOC single point with band energies (12 atoms, 30 k-points, bands at 1 k-point): 50 s on 16 vCPUs (Intel Xeon).", "Together these used 24 vCPU-minutes."]}}